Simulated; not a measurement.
{"formula": "GeN4H10F6", "space_group": "P2_1/c", "property": "Bader charges", "method": {"name": "r²SCAN+rVV10, with Bader's analysis of the density", "program": "our DFT code", "known_error": "In our tests on over 100 crystals, our DFT code's and VASP's mean charges of an element differed by 0.01 e in the median, and by about 0.3 e at most, in perchlorates, where our DFT code's match a calculation with all the electrons."}, "notes": ["Sites are numbered by element in the order of the structure's list, and are given only where an element's atoms differ by 0.05 e or more.", "A Bader charge is not an oxidation state: in a salt it's usually smaller, and in an alloy it also counts how the atoms share the space.", "Our own script averages the atoms' charges, and gives any maximum of the density on a bond between two like atoms of a non-metal or metalloid to those atoms.", "The remaining notes are on the crystal's structure and ground state.", "In a crystal of molecules, the gap in r²SCAN+rVV10 was typically 35 to 45% narrower than by G₀W₀ in our tests."], "values": {"mean_charges_e": {"Ge": 2.78, "N": -0.76, "H": 0.48, "F": -0.76}, "charges_of_unlike_sites_e": {"N1": -0.8, "N2": -0.73, "H1": 0.51, "H2": 0.49, "H3": 0.45, "H4": 0.53, "H5": 0.44}, "mean_basin_volumes_Å3": {"Ge": 5.4, "N": 11.6, "H": 2.6, "F": 14.1}}, "structure": {"cell": {"a": 5.869, "b": 5.096, "c": 11.541, "beta": 110.27}, "sites": [["Ge", "2a", 0, 0, 0], ["N", "4e", 0.3108, 0.0994, 0.7779], ["N", "4e", 0.4102, 0.1618, 0.3419], ["H", "4e", 0.1563, 0.1427, 0.7048], ["H", "4e", 0.2672, 0.5348, 0.3332], ["H", "4e", 0.2776, 0.0798, 0.3683], ["H", "4e", 0.4344, 0.0143, 0.7405], ["H", "4e", 0.4546, 0.7171, 0.0792], ["F", "4e", 0.0787, 0.6953, 0.6376], ["F", "4e", 0.1234, 0.7487, 0.4232], ["F", "4e", 0.2934, 0.152, 0.0565]], "relaxed_in": "r²SCAN+rVV10", "starting_structure": "a calculated one from the Materials Project"}, "ground_state": {"method": "r²SCAN+rVV10", "program": "our DFT code", "energy_above_hull_meV_per_atom": 128, "magnetic_order": "none"}, "run_times": {"this_property": ["Our DFT code, r²SCAN+rVV10 single point with Bader charges (42 atoms, 140 k-points): 21 s on 16 vCPUs (AMD EPYC)."]}}